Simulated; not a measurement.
{"formula": "Ca2Cu4GaSn3", "space_group": "P-4m2", "property": "plasma frequency and Fermi velocity", "method": {"name": "r²SCAN", "program": "The DFT code and BoltzTraP2 26.3.1", "known_error": "In our tests on 28 metals, its plasma frequencies missed the measured ones by 13% in the median and were mostly too high, most of all in the magnets Fe and FeSn, at 1.7 and 2.6 times the measured."}, "notes": ["BoltzTraP2 interpolated the bands from 654 irreducible k-points. The sums over the Fermi surface are at 300 K, without spin–orbit coupling. The plasma frequency is Drude's, unscreened. All electrons are taken to have one mean free path λ, which isn't calculated. Correlations that make electrons heavier are left out."], "structure": {"cell": {"a": 4.313, "c": 10.758}, "sites": [["Ca", "2g", 0, 0.5, 0.2477], ["Cu", "1a", 0, 0, 0], ["Cu", "1b", 0.5, 0.5, 0], ["Cu", "2g", 0, 0.5, 0.6308], ["Ga", "1c", 0.5, 0.5, 0.5], ["Sn", "1d", 0, 0, 0.5], ["Sn", "2g", 0, 0.5, 0.8675]], "relaxed_in": "r²SCAN", "starting_structure": "a calculated one from the Alexandria database"}, "values": {"plasma_frequency_eV": 5.84, "rms_fermi_velocity_1e5_m_per_s": 8.4, "resistivity_times_mean_free_path_1e-16_ohm_m2": 12.4, "lowest_plasma_frequency_eV": 5.39, "highest_plasma_frequency_eV": 6.05, "resistivity_times_mean_free_path_along_best_axis_1e-16_ohm_m2": 11.2, "resistivity_times_mean_free_path_along_worst_axis_1e-16_ohm_m2": 15.9}, "ground_state": {"method": "r²SCAN", "program": "dft", "energy_above_hull_meV_per_atom": 39, "magnetic_order": "none"}, "notes_on_the_results": {"notes": ["The plasma frequency is 6.05 eV in the ab plane and 5.39 along c, with a root mean square of 5.84. On their own k-mesh, these sums have 0.37 states per eV and atom at the Fermi level.", "The resistivity times λ is 11.2 × 10⁻¹⁶ Ω m² in the ab plane and 15.9 along c, with a harmonic mean of 12.4."]}, "run_times": {"this_property": ["r²SCAN single point with band energies (10 atoms, 256 k-points, bands at 50 k-points): 42 s on 4 vCPUs (Intel Xeon).", "r²SCAN single point with band energies, 6 runs (10 atoms, 256 k-points): from 35 s (bands at 105 k-points) to 59 s (bands at 320 k-points) on 16 vCPUs (Intel Xeon), summing to 4.3 min.", "BoltzTraP2, band interpolation and Boltzmann transport, 4 runs (10 atoms, 6 bands): from 5 s (105 irreducible k-points) to 11 s (654 irreducible k-points) on 4 vCPUs (AMD EPYC), summing to 29 s.", "Together these used 74 vCPU-minutes."]}}